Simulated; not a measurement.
{"formula": "MgCdO2", "space_group": "R-3m", "property": "Seebeck coefficient against doping and temperature", "of": {"carriers": "electrons"}, "method": {"name": "Boltzmann equation at a constant relaxation time, on HSE06's bands with spin–orbit coupling, as our own script fitted them to its levels and r²SCAN's", "program": "The DFT code and BoltzTraP2 26.3.1", "known_error": "In our only tests with gaps over 1 eV in r²SCAN, on three oxides and TiCoSb, whose gaps reach 2.2 eV, it fell short of all 14 measured coefficients, typically by a third."}, "notes": ["BoltzTraP2 interpolated the bands from 614 k-points that symmetry leaves distinct, and misses further points near the edges by about 2 meV.", "Each mass is that of one parabolic band with as many electrons and the same conductivity or Seebeck coefficient.", "The values without an axis are for grains of all orientations side by side.", "While one sign of carrier conducts, the coefficient depends on how the relaxation time changes with energy, and not on its length. The second set of values has scattering in proportion to the density of states, which in doped crystals missed measurements by more, nearly always falling short, and sometimes had the wrong sign.", "The highest power factor is sought among the dopings of 10¹⁷ to 10²¹ per cm³ that give the coefficient the carriers' own sign, and leave the Fermi level within 0.5 eV of the gap.", "Doping only moves the Fermi level in the static crystal's bands, which is crude at 10²¹ per cm³. Phonon drag and polarons are left out, and whether the crystal can be so doped or so heated isn't calculated.", "The remaining notes are on the crystal's structure and ground state.", "The gap of an oxide of Zn, Cd, In or tetravalent Sn in r²SCAN is often half the real one."], "caution": "Some of these results are doubtful; see the notes after them.", "structure": {"cell": {"a": 3.139, "c": 15.717}, "sites": [["Mg", "3a", 0, 0, 0], ["Cd", "3b", 0, 0, 0.5], ["O", "6c", 0, 0, 0.2604]], "relaxed_in": "r²SCAN", "starting_structure": "a calculated one from the Open Quantum Materials Database"}, "values": {"net_doping_per_cm3": [1e+18, 1e+19, 1e+20, 1e+21], "seebeck_coefficient_microvolt_per_K": {"300 K": [-323, -143, -38, null], "600 K": [-412, -221, -75, null], "900 K": [-466, -272, -107, null]}, "seebeck_coefficient_with_scattering_by_density_of_states_microvolt_per_K": {"300 K": [-275, -106, -21, null], "600 K": [-363, -176, -44, null], "900 K": [-414, -222, -67, null]}, "seebeck_coefficient_by_axis_microvolt_per_K": {"a": {"300 K": [-322, -143, -38, null], "600 K": [-412, -221, -74, null], "900 K": [-466, -272, -107, null]}, "c": {"300 K": [-324, -143, -39, null], "600 K": [-413, -222, -75, null], "900 K": [-467, -273, -108, null]}}, "conductivity_over_relaxation_time_1e18_per_ohm_m_s": {"300 K": [0.1, 1.0, 9.3, null], "600 K": [0.1, 1.0, 9.2, null], "900 K": [0.098, 0.97, 9.0, null]}, "conductivity_over_relaxation_time_by_axis_1e18_per_ohm_m_s": {"a": {"300 K": [0.1, 0.99, 8.8, null], "600 K": [0.097, 0.95, 8.7, null], "900 K": [0.093, 0.92, 8.5, null]}, "c": {"300 K": [0.11, 1.1, 10, null], "600 K": [0.11, 1.1, 10, null], "900 K": [0.11, 1.1, 9.9, null]}}, "fermi_level_above_the_conduction_band_bottom_eV": {"300 K": [-0.03, 0.05, 0.28, null], "600 K": [-0.12, 0.02, 0.27, null], "900 K": [-0.23, -0.04, 0.25, null]}, "conductivity_mass_in_electron_masses": {"300 K": [0.27, 0.27, 0.3, null], "600 K": [0.28, 0.28, 0.31, null], "900 K": [0.29, 0.29, 0.31, null]}, "seebeck_mass_in_electron_masses": {"300 K": [0.26, 0.26, 0.28, null], "600 K": [0.27, 0.27, 0.28, null], "900 K": [0.27, 0.27, 0.28, null]}, "highest_power_factor_over_relaxation_time_1e10_W_per_m_K2_s": {"300 K": 2.1, "600 K": 5.8, "900 K": 11}, "doping_at_that_power_factor_per_cm3": {"300 K": 1e+19, "600 K": 3e+19, "900 K": 6e+19}, "seebeck_coefficient_at_that_power_factor_microvolt_per_K": {"300 K": -130, "600 K": -135, "900 K": -134}, "gap_of_these_bands_eV": 2.93}, "ground_state": {"method": "r²SCAN", "program": "dft", "energy_above_hull_meV_per_atom": 59, "magnetic_order": "none"}, "notes_on_the_results": {"notes": ["The bands are r²SCAN's, corrected by a fit to HSE06's own levels at 64 k-points. Near the edges the fit misses a point that is left out of it by about 2 meV, on average.", "The bands have a gap of 2.93 eV, against a gap of 2.06 eV in r²SCAN with spin–orbit coupling.", "Within 0.3 eV of their bottom, the conduction bands have minima at Γ (one valley).", "A null Seebeck coefficient at one doping is where the Fermi level would lie over 0.5 eV beyond the gap, which wasn't calculated."]}, "run_times": {"this_property": ["r²SCAN+SOC single point with band energies, 3 runs (4 atoms, 256 k-points): from 8 s (bands at 16 k-points) to 12 s (bands at 98 k-points) on 4 vCPUs (AMD EPYC), summing to 28 s.", "r²SCAN+SOC single point with band energies, 2 runs (4 atoms, 256 k-points): 8 s (bands at 221 k-points) and 11 s (bands at 295 k-points) on 16 vCPUs (AMD EPYC).", "Gaussian-process model of a hybrid's correction to the bands, 3 runs: 2 s each on 4 vCPUs (AMD EPYC), summing to 6 s.", "HSE06+SOC single point with band energies, 2 runs (4 atoms, 108 k-points, light settings): 21 s (bands at 20 k-points) and 22 s (bands at 28 k-points) on 16 vCPUs (AMD EPYC).", "BoltzTraP2, band interpolation and Boltzmann transport (4 atoms, 6 bands, 614 irreducible k-points): 15 s on 4 vCPUs (AMD EPYC).", "BoltzTraP2, band interpolation and search for valleys (4 atoms, 6 bands, 614 irreducible k-points): 9 s on 4 vCPUs (AMD EPYC).", "Together these used 20 vCPU-minutes."]}}